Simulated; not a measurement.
{"formula": "Cu5Au4Al", "space_group": "P-1", "property": "Bader charges", "method": {"name": "r²SCAN, with Bader's analysis of the density", "program": "our DFT code", "known_error": "In our tests on over 100 crystals, our DFT code's and VASP's mean charges of an element differed by 0.01 e in the median, and by about 0.3 e at most, in perchlorates, where our DFT code's match a calculation with all the electrons."}, "notes": ["Sites are numbered by element in the order of the structure's list, and are given only where an element's atoms differ by 0.05 e or more.", "A Bader charge is not an oxidation state: in a salt it's usually smaller, and in an alloy it also counts how the atoms share the space.", "Our own script averages the atoms' charges, and gives any maximum of the density on a bond between two like atoms of a non-metal or metalloid to those atoms.", "Electrons between the atoms, as in an electride, count as an atom's unless the density has a maximum there.", "The values leave out spin–orbit coupling."], "values": {"mean_charges_e": {"Cu": 0.2, "Au": -0.72, "Al": 1.86}, "charges_of_unlike_sites_e": {"Cu1": 0.05, "Cu2": 0.25, "Cu3": 0.23, "Au1": -0.67, "Au2": -0.77}, "mean_basin_volumes_Å3": {"Cu": 11.6, "Au": 19.4, "Al": 6.7}}, "structure": {"cell": {"a": 4.591, "b": 5.393, "c": 6.223, "alpha": 76.39, "beta": 74.41, "gamma": 77.51}, "sites": [["Cu", "1a", 0, 0, 0], ["Cu", "2i", 0.2155, 0.2857, 0.6101], ["Cu", "2i", 0.4061, 0.0939, 0.1922], ["Au", "2i", 0.1886, 0.7976, 0.6149], ["Au", "2i", 0.3744, 0.6067, 0.2023], ["Al", "1c", 0, 0.5, 0]], "relaxed_in": "r²SCAN", "starting_structure": "a calculated one from the Alexandria database"}, "ground_state": {"method": "r²SCAN", "program": "our DFT code", "energy_above_hull_meV_per_atom": 10, "magnetic_order": "none"}, "run_times": {"this_property": ["Our DFT code, r²SCAN single point with Bader charges (10 atoms, 672 k-points): 38 s on 16 vCPUs (AMD EPYC)."]}}